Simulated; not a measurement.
{"formula": "VWCr2", "space_group": "F-43m", "property": "plasma frequency and Fermi velocity", "method": {"name": "r²SCAN", "program": "The DFT code and BoltzTraP2 26.3.1", "known_error": "In our tests on 28 metals, its plasma frequencies missed the measured ones by 13% in the median and were mostly too high, most of all in the magnets Fe and FeSn, at 1.7 and 2.6 times the measured."}, "notes": ["BoltzTraP2 interpolated the bands from 328 irreducible k-points. The sums over the Fermi surface are at 300 K, without spin–orbit coupling. The plasma frequency is Drude's, unscreened. All electrons are taken to have one mean free path λ, which isn't calculated. Correlations that make electrons heavier are left out.", "These are the figures of the magnetic order that is given, and can change much with that order.", "The remaining notes are on the crystal's structure and ground state.", "r²SCAN puts the magnetic metals Cr, Fe and Co too low in energy beside many of their compounds, so one that has been made can seem unstable, most of all where that element is among its competing phases.", "r²SCAN can give a metal moments that are too large, or that the real one lacks, and can choose the wrong order."], "structure": {"cell": {"a": 5.984}, "sites": [["V", "4a", 0, 0, 0], ["W", "4c", 0.25, 0.25, 0.25], ["Cr", "4b", 0.5, 0.5, 0.5], ["Cr", "4d", 0.75, 0.75, 0.75]], "relaxed_in": "r²SCAN", "starting_structure": "a calculated one from the Open Quantum Materials Database"}, "values": {"plasma_frequency_eV": 5.45, "rms_fermi_velocity_1e5_m_per_s": 4.5, "resistivity_times_mean_free_path_1e-16_ohm_m2": 8.1, "spin_polarisation_of_current_percent": 10}, "ground_state": {"method": "r²SCAN", "program": "dft", "energy_above_hull_meV_per_atom": 141, "magnetic_order": "ferrimagnetic"}, "notes_on_the_results": {"notes": ["The mean plasma frequency is 3.66 eV for the spin of the positive moments and 4.03 eV for the spin of the negative moments, which add in squares. In these sums the two spins have 0.36 and 0.39 states per eV and atom, with root-mean-square velocities of 4.35 and 4.64 × 10⁵ m/s. With one relaxation time, the current's spin polarisation is 10%, in favour of the spin of the negative moments."]}, "run_times": {"this_property": ["r²SCAN single point with band energies, 5 runs (4 atoms, 16×16×16 k-mesh, spin-polarised): from 10 s (bands at 56 k-points) to 19 s (bands at 320 k-points) on 4 vCPUs (AMD EPYC), summing to 71 s.", "BoltzTraP2, band interpolation and Boltzmann transport, 3 runs (4 atoms, 9 bands): from 13 s (56 irreducible k-points) to 18 s (328 irreducible k-points) on 4 vCPUs (AMD EPYC), summing to 48 s.", "Together these used 7.9 vCPU-minutes."]}}